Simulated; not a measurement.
{"formula": "Cs4PbBr6", "space_group": "R-3c", "property": "the optical frequencies, with the atoms that move in each", "method": {"name": "lattice dynamics at Γ, starting from the crystal as relaxed in B3LYP", "program": "our DFT code", "run_in": "B3LYP", "as_run": ["Our DFT code calculated the vibrations at Γ by perturbation theory in B3LYP, for the relaxed crystal. The force constants come from a coarser k-mesh than usual, and are corrected by the change that r²SCAN shows between the two."], "in_general": "The harmonic frequencies at the zone centre of the primitive cell are calculated in the ground state's own method and magnetic order, for a metal or an insulator. They leave out the longitudinal shift, anharmonicity and the rest of the zone, so they can't show that a crystal is stable. Against 15 or more crystals' measurements, r²SCAN's and HSE06's highest frequency was typically 2 or 3% off, more if soft. Our DFT code gives the force constants, or VASP the forces on displaced atoms, from which our own scripts take them. The scripts impose the crystal's symmetry and the acoustic sum rule, and find the modes."}, "notes": ["Our DFT code calculated the vibrations at Γ by perturbation theory in B3LYP, for the relaxed crystal. The force constants come from a coarser k-mesh than usual, and are corrected by the change that r²SCAN shows between the two."], "caution": "Some of these results are doubtful; see the notes after them.", "structure": {"cell": {"a": 14.299, "c": 17.764}, "sites": [["Cs", "6a", 0, 0, 0.25], ["Cs", "18e", 0.373, 0, 0.25], ["Pb", "6b", 0, 0, 0], ["Br", "36f", 0.0289, 0.1892, 0.399]], "relaxed_in": "B3LYP", "starting_structure": "a measured one from the Crystallography Open Database"}, "values": {"lowest_optical_vibration_at_Γ_in_cm⁻¹": 19, "highest_vibration_at_Γ_without_the_longitudinal_shift_in_cm⁻¹": 115}, "notes_on_the_results": {"notes": ["Optical vibrations at Γ in cm⁻¹, each with the element that has the largest share of its kinetic energy: 19 (×2, 64% Cs), 28 (×2, 41% Cs), 29 (93% Cs), 29 (51% Cs), 31 (×2, 67% Cs), 31 (54% Br), 34 (×2, 98% Cs), 34 (36% Cs), 36 (×2, 55% Cs), 38 (58% Cs), 39 (58% Cs), 39 (×2, 78% Cs), 40 (93% Br), 40 (60% Cs), 43 (×2, 96% Cs), 44 (66% Cs), 46 (×2, 59% Cs), 46 (59% Br), 47 (×2, 94% Br), 48 (×2, 80% Cs), 49 (86% Br), 49 (54% Br), 53 (×2, 84% Br), 56 (×2, 85% Br), 56 (×2, 68% Br), 59 (74% Cs), 62 (×2, 80% Br), 66 (×2, 94% Br), 68 (×2, 77% Br), 71 (×2, 86% Br), 73 (56% Br), 78 (100% Br), 78 (100% Br), 79 (×2, 50% Pb), 82 (55% Cs), 86 (45% Cs), 88 (53% Pb), 91 (×2, 100% Br), 94 (×2, 54% Br), 98 (×2, 96% Br), 114 (99% Br), 115 (100% Br). In a polar crystal these are the transverse frequencies.", "The lowest frequency is too near zero to tell whether the crystal would distort, since for such a vibration a real one under 20 cm⁻¹ can't be told from an imaginary one.", "Each element's frequency in cm⁻¹, if one of its atoms moved in every primitive cell, all in step, with the other atoms held, as a root mean square over sites and directions: Cs 45, Pb 66 and Br 67. The root mean square of all the frequencies at Γ, with the three acoustic ones as zero, is 60 cm⁻¹."], "on_the_method": {"caveats": ["The lowest frequency is too near zero to tell whether the crystal would distort, since for such a vibration a real one under 20 cm⁻¹ can't be told from an imaginary one."]}}, "run_times": {"this_calculation": ["Our DFT code, B3LYP DFPT Γ-point phonons with their ground state (22 atoms, 4 k-points): 25 min on 32 vCPUs (Intel Xeon).", "Our DFT code, r²SCAN DFPT Γ-point phonons with their ground state, 2 runs (22 atoms): 29 s (4 k-points) and 1.7 min (3×3×3 k-mesh) on 16 vCPUs.", "Together these used 14 vCPU-hours."]}}